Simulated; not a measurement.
{"formula": "Ru2VIn", "space_group": "P4/mmm", "property": "Mössbauer parameters", "of": {"nucleus": "99Ru"}, "method": {"name": "r²SCAN", "program": "dft", "known_error": "In our tests its isomer shifts missed 11 measured ones by 0.06 mm/s on average, of a range of 1.9."}, "notes": ["The parameters are for atoms at rest. Velocities are for the γ ray of 89.4 keV. The coupling is eQVzz, for the excited level's tabulated quadrupole moment Q of +231 mb (Stone, IAEA, INDC(NDS)-0833, 2021).", "The isomer shift is against Ru metal, from the density at the nucleus by a straight line that is fitted to the measured shifts of 11 sites. Four of those are complex ions, which we calculated in salts of our own choice. We haven't compared this nucleus's calculated couplings with measured ones.", "Spin–orbit coupling is left out, which can move the gradients at and beside In. In our tests it moved some heavy elements' by next to nothing, and Bi's in Bi₂Se₃ by over half."], "structure": {"cell": {"a": 3.056, "c": 6.37}, "sites": [["Ru", "2g", 0, 0, 0.2211], ["V", "1c", 0.5, 0.5, 0], ["In", "1d", 0.5, 0.5, 0.5]], "relaxed_in": "r²SCAN", "starting_structure": "a calculated one from the Open Quantum Materials Database"}, "values": {"sites": {"Ru": {"isomer_shift_mm_per_s": -0.29, "quadrupole_coupling_mm_per_s": -0.04, "Vzz_1e21_V_per_m2": -0.51, "asymmetry": 0, "Vzz_axis": "along c (towards a neighbouring Ru)"}}}, "ground_state": {"method": "r²SCAN", "program": "dft", "energy_above_hull_meV_per_atom": 0, "magnetic_order": "none"}, "notes_on_the_results": {"notes": ["By Löwdin's projections, Ru's d orbitals hold 7.46 electrons, and dxy + dx²−y² − (dxz + dyz)/2 − dz² is −0.05, with z along the axis of Vzz. These counts move charge from anions to cations, so they compare only between sites with like neighbours, and to about 0.03 electron. A positive imbalance makes Vzz more positive, but uneven p orbitals, which aren't counted, often outweigh it."]}, "run_times": {"this_property": ["r²SCAN single point with electric field gradients (4 atoms, 16,224 k-points): 12 s on 16 vCPUs (AMD EPYC).", "r²SCAN single point with electric field gradients (4 atoms, 6,498 k-points): 25 s on 4 vCPUs (AMD EPYC).", "r²SCAN single point (4 atoms, 3,388 k-points): 25 s on 4 vCPUs (AMD EPYC).", "Together these used 6.5 vCPU-minutes."]}}